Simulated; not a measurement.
{"compound": "Ti2(acac)2(OiPr)6", "formula": "C28H56O10Ti2", "g_per_mol": 648.5, "ligands_with_charges_guessed_from_their_bond_lengths": {"acac": "CC(=O)C=C(C)[O-], bound by 2 O in the start", "OiPr": "CC(C)[O-], bound 4 by 1 O, 2 by 1 O to 2 metal atoms in the start"}, "crystal": "This packing is hypothetical. The start is the measured structure of Zr2(acac)2(OiPr)6 (at 295 K, Spijksma et al., 2004, doi:10.1039/b406012a; COD 7111333), with its Zr replaced by Ti. A real crystal of the compound, if there is one, may pack or join in another way, which would probably make it less volatile. As it's used here, it's in P-1 and is made of molecules, with 1 C28H56O10Ti2 in a primitive cell.", "method": "Plane-wave PAW DFT in VASP 6.6.1, at 520 eV, without spin–orbit coupling. rev-vdW-DF2 relaxed the crystal, with its cell and in its starting symmetry unless a mode at Γ proved clearly unstable, and the free molecule. r²SCAN-D4, r²SCAN+rVV10 and, in all but the dearest crystals, PBE0-D4 are single points on those structures. The compound is taken to stay this crystal and to evaporate whole: melting, other crystal forms, the loss of a ligand and decomposition weren't calculated, so a value doesn't show that it can be sublimed. Each molecule is in a cube that keeps it over 9 Å from its images, with a dipole correction. The crystal's k-mesh is 2×2×2 for its energies, in a primitive cell of 9.2×9.5×11.5 Å. PBE0's exact exchange is cut off at 7 Å in both phases. No other size of molecule was tried in the vapour. Every method shares rev-vdW-DF2's harmonic vibrations. The crystal has no thermal expansion or disorder, which overstates the entropy of sublimation and the pressure. The gas is ideal, with one conformer and any mirror image. Above its melting point the real pressure is the liquid's, which is lower. The vibrations come from finite differences, of 0.007 Å in the gas and 0.007 Å in the crystal, in a cell of 192 atoms at one k-point, with Phonopy and no dipole–dipole correction. Imaginary modes count as real, and none as under 8 cm⁻¹. By our own approximation, each group that can turn has a weak further spring, so that its entropy tends to a free rotor's and doesn't grow without limit.", "known_errors": ["In a check against measurements, rev-vdW-DF2 met our marks for enthalpies and temperatures, but missed our mark for changes between like compounds. They're mostly halides, carbonyls, cyclopentadienyls and β-diketonates, with no amide or alkoxide. Some vibrations, single points and gases' shapes were redone after its first scores.", "On 69 measured crystals the enthalpy's mean error was 13% in rev-vdW-DF2, 13% in r²SCAN-D4, 19% in r²SCAN+rVV10 and 11% in PBE0-D4, with biases of +8%, +3%, +17% and +3%. Part of that is the measurements', as two of one compound differ by 13% on average, in the 39 that have several. In rev-vdW-DF2 the change between 92 like pairs was off by 14 kJ/mol (81% of its mean size), with the right sign in 40 of the 53 changes of 10 kJ/mol or more.", "On 29, the kelvins at which a measured pressure is reached were off by 8%, 12%, 8% and 12%, in that order of methods, and the pressures by a mean 1.0, 1.6, 1.0 and 1.7 powers of ten. For the 16 metal-organics, hypothetical packings included, log10 of the calculated pressure over the measured one averaged +1.2, +1.9, +0.1 and +2.4, and 9 M(acac)3's entropies of sublimation were 12 to 20% too high, which r²SCAN+rVV10's high enthalpies offset.", "Hypothetical packings were off by 24% in 25 enthalpies and 15% in 6 temperatures, in rev-vdW-DF2. The worst temperature, ZrBr4's, was off by -44%.", "A second DFT program, our DFT code, repeated 44 early crystals' static energies on the same structures. It differed by a mean 1.5% in r²SCAN+rVV10, but was always lower in rev-vdW-DF2: by 4 to 7% for compounds with carbon, and by up to 18% for halides.", "In small crystals, 680 eV (six tested) or finer grids (five) moved the static energies by 0.6% at most. Another 3 Å on the least vacuum and the mesh's least repeat (eleven) moved them by up to 0.3%, or 2% in SbI3. A larger cell for the vibrations moved six crystals' entropies by up to 1.6%, and their lowest optical modes by up to 7%, but in 39 whose first cell had forces of over 0.04 eV/Å it moved the entropy by up to 6%, and in 17 of those a low mode by 10 to 58%. ", "For a random 30 early molecules of over 35 atoms, a longer search of the gas's shapes, from another seed, gained at most 0.6 kJ/mol (0.3% of the static energy). "], "spin": {"net_unpaired_electrons": "0", "about": "No other spin was near it in its starting shape. The monomer's spin was chosen separately."}, "sublimation": [{"change": "Ti2(acac)2(OiPr)6, crystal → Ti2(acac)2(OiPr)6, gas", "static_energy_kJ_per_mol": {"rev-vdW-DF2": 153.6, "r²SCAN-D4": 130.3, "r²SCAN+rVV10": 159.9, "PBE0-D4": 122.8, "range": "37.1 kJ/mol, 26% of their mean size"}, "enthalpy_at_298_K_kJ_per_mol": {"rev-vdW-DF2": 150.9, "r²SCAN-D4": 127.6, "r²SCAN+rVV10": 157.2, "PBE0-D4": 120.1, "range": "37.1 kJ/mol, 27% of their mean size"}, "entropy_at_298_K_and_1_bar_J_per_mol_K": 296, "zero_point_change_kJ_per_mol": -4.1}, {"change": "1/2 Ti2(acac)2(OiPr)6, crystal → TiC14H28O5 (the monomer), gas", "static_energy_kJ_per_mol": {"rev-vdW-DF2": 134.8, "r²SCAN-D4": 125.2, "r²SCAN+rVV10": 148.3, "PBE0-D4": 110.9, "range": "37.4 kJ/mol, 29% of their mean size"}, "enthalpy_at_298_K_kJ_per_mol": {"rev-vdW-DF2": 131.0, "r²SCAN-D4": 121.4, "r²SCAN+rVV10": 144.5, "PBE0-D4": 107.0, "range": "37.5 kJ/mol, 30% of their mean size"}, "entropy_at_298_K_and_1_bar_J_per_mol_K": 305, "zero_point_change_kJ_per_mol": -5.1}], "vapour_pressure_over_the_crystal": {"°C": [25, 50, 100, 150], "log10_Pa": {"r²SCAN-D4": [-0.3, 1.3, 3.9, 5.9], "r²SCAN+rVV10": [-4.4, -2.4, 0.7, 3.1], "PBE0-D4": [2.2, 3.6, 5.9, 7.7]}, "K_at_which_it_is_133_Pa_(1_Torr)": {"rev-vdW-DF2": 364, "r²SCAN-D4": 337, "r²SCAN+rVV10": 402, "PBE0-D4": 297, "range": "105 K, 30% of their mean size"}, "share_of_the_molecules_there": {"Ti2(acac)2(OiPr)6": {"rev-vdW-DF2": 0.00046, "r²SCAN-D4": 0.035, "r²SCAN+rVV10": 0.0074, "PBE0-D4": 0.0017}, "TiC14H28O5 (the monomer)": {"rev-vdW-DF2": 1.0, "r²SCAN-D4": 0.96, "r²SCAN+rVV10": 0.99, "PBE0-D4": 1.0}}}, "parts_of_the_first_static_energy_kJ_per_mol": {"parting_the_rigid_molecules_in_rev-vdW-DF2": 174.4, "their_relaxing_in_the_gas_in_rev-vdW-DF2": -20.8, "the_D4_term_of_r²SCAN-D4": 108.8, "the_D4_term_of_PBE0-D4": 171.5}, "in_rev-vdW-DF2": {"mean_bonds_Å": {"relaxed_crystal": {"Ti–O": 1.98, "Ti to Ti (bridged, and perhaps no bond)": 3.24}, "gas": {"Ti–O": 1.985, "Ti to Ti (bridged, and perhaps no bond)": 3.244}}, "crystal": {"density_g_per_cm3": 1.273, "short_contacts_between_molecules_Å": {"H···H": 2.18, "C···H": 2.82, "C···C": 3.61}, "lowest_optical_modes_at_Γ_cm-1": "34 43 49 51 53 53 56 57 63 67 73 74", "space_group": "P-1", "hall_symbol": "-P 1", "cell_Å_and_degrees": [9.227, 9.477, 11.504, 93.84, 111.369, 111.786], "fractional_sites": "Ti 0.8922 0.9615 0.8459; O 0.6308 0.8865 0.7530; O 0.8143 0.7311 0.8709; O 0.9093 0.8951 0.7017; O 0.9222 0.1596 0.8343; O 0.8774 0.9982 0.0237; C 0.5115 0.6355 0.7921; C 0.4997 0.7602 0.7373; C 0.6703 0.6282 0.8583; C 0.3275 0.7531 0.6523; C 0.6733 0.4925 0.9186; C 0.7568 0.6255 0.5805; C 0.7632 0.8511 0.4735; C 0.9965 0.3151 0.6915; C 0.7017 0.2247 0.6937; C 0.6803 0.9238 0.1245; C 0.7999 0.2004 0.0910; C 0.8615 0.7953 0.5844; C 0.8939 0.2763 0.7727; C 0.7427 0.0267 0.0406; H 0.3932 0.5368 0.7785; H 0.3181 0.8608 0.6826; H 0.2198 0.6511 0.6520; H 0.3177 0.7478 0.5535; H 0.5540 0.3854 0.8673; H 0.7846 0.4717 0.9235; H 0.6884 0.5228 0.0181; H 0.7249 0.5489 0.4900; H 0.6358 0.6117 0.5864; H 0.8292 0.5882 0.6618; H 0.8430 0.9717 0.4752; H 0.6467 0.8479 0.4815; H 0.7248 0.7756 0.3805; H 0.9842 0.4123 0.6474; H 0.9500 0.2119 0.6150; H 0.1335 0.3485 0.7518; H 0.6312 0.1915 0.7541; H 0.6502 0.1217 0.6155; H 0.6778 0.3201 0.6527; H 0.6413 0.8007 0.0819; H 0.7836 0.9568 0.2217; H 0.5685 0.9343 0.1313; H 0.8539 0.2680 0.0310; H 0.6891 0.2216 0.0885; H 0.8994 0.2419 0.1903; H 0.9822 0.8052 0.5782; H 0.9435 0.3828 0.8488; H 0.6366 0.9897 0.9439"}, "gas": {"Ti2(acac)2(OiPr)6": {"search": "The learned potential OrbMol-v2 relaxed 40 shaken starts, with any groups turned, and no other isomer tried. DFT relaxed the shape that it has in the crystal's start, and the potential's lowest. The second ended lower, by 9.1 kJ/mol.", "ligand_atoms_at_bonding_distance": "Ti has 6 O (×2)", "dipole_D": 0.0, "symmetry_within_0.3_Å": {"symmetry_number": 1}, "lowest_modes_cm-1": "24 29 33 36 36 39 41 42 48 53 55 55", "structure_Å": "Ti 0.502 0.778 1.332; Ti -0.502 -0.778 -1.332; O 2.311 0.378 2.237; O -0.045 -0.962 2.359; O -2.311 -0.378 -2.237; O 0.045 0.962 -2.359; O -0.115 1.742 2.765; O 1.231 2.216 0.505; O 0.115 -1.742 -2.765; O -1.231 -2.216 -0.505; O 1.130 -0.507 -0.243; O -1.130 0.507 0.243; C 1.702 -1.149 3.952; C -1.702 1.149 -3.952; C 2.593 -0.288 3.301; C 0.431 -1.463 3.435; C -2.593 0.288 -3.301; C -0.431 1.463 -3.435; C 3.992 -0.096 3.825; C -0.445 -2.464 4.143; C -3.992 0.096 -3.825; C 0.445 2.464 -4.143; C -1.103 3.509 4.062; C 1.393 3.073 4.088; C 1.639 4.182 -0.793; C 3.540 2.755 0.087; C 1.103 -3.509 -4.062; C -1.393 -3.073 -4.088; C -1.639 -4.182 0.793; C -3.540 -2.755 -0.087; C 2.207 -2.686 -0.103; C 3.074 -0.878 -1.677; C -2.207 2.686 0.103; C -3.074 0.878 1.677; C 0.112 3.057 3.257; C 2.111 2.771 -0.452; C -0.112 -3.057 -3.257; C -2.111 -2.771 0.452; C 2.398 -1.192 -0.345; C -2.398 1.192 0.345; H 2.034 -1.652 4.860; H -2.034 1.652 -4.860; H 4.152 0.970 4.051; H 4.715 -0.370 3.040; H 4.189 -0.693 4.725; H 0.011 -2.844 5.066; H -1.411 -1.989 4.380; H -0.658 -3.308 3.468; H -4.715 0.370 -3.040; H -4.189 0.693 -4.725; H -4.152 -0.970 -4.051; H -0.011 2.844 -5.066; H 1.411 1.989 -4.380; H 0.658 3.308 -3.468; H -0.958 4.536 4.434; H -1.256 2.842 4.925; H -2.012 3.490 3.444; H 2.251 2.777 3.467; H 1.306 2.367 4.930; H 1.578 4.081 4.491; H 2.268 4.624 -1.583; H 1.693 4.827 0.099; H 0.595 4.162 -1.141; H 3.842 1.732 0.354; H 3.612 3.380 0.991; H 4.240 3.148 -0.668; H 0.958 -4.536 -4.434; H 1.256 -2.842 -4.925; H 2.012 -3.490 -3.444; H -2.251 -2.777 -3.467; H -1.306 -2.367 -4.930; H -1.578 -4.081 -4.491; H -2.268 -4.624 1.583; H -1.693 -4.827 -0.099; H -0.595 -4.162 1.141; H -3.842 -1.732 -0.354; H -3.612 -3.380 -0.991; H -4.240 -3.148 0.668; H 1.713 -2.852 0.866; H 1.584 -3.138 -0.889; H 3.184 -3.196 -0.092; H 3.233 0.206 -1.780; H 4.055 -1.377 -1.722; H 2.459 -1.221 -2.520; H -1.713 2.852 -0.866; H -1.584 3.138 0.889; H -3.184 3.196 0.092; H -2.459 1.221 2.520; H -3.233 -0.206 1.780; H -4.055 1.377 1.722; H 0.251 3.726 2.382; H 2.048 2.138 -1.360; H -0.251 -3.726 -2.382; H -2.048 -2.138 1.360; H 3.025 -0.785 0.466; H -3.025 0.785 -0.466"}, "TiC14H28O5 (the monomer)": {"search": "The learned potential OrbMol-v2 relaxed 48 shaken starts, with its groups turned and its ligands swung about the metal. DFT relaxed the shape that it has in the crystal's start, and the potential's lowest. The second ended lower, by 7.0 kJ/mol.", "net_unpaired_electrons": 0, "ligand_atoms_at_bonding_distance": "Ti has 5 O", "dipole_D": 3.42, "symmetry_within_0.3_Å": {"symmetry_number": 1, "is_chiral": true}, "lowest_modes_cm-1": "8 21 23 31 35 41 51 54 61 65 74 92", "structure_Å": "Ti -0.057 0.037 -0.215; O -1.434 0.095 1.291; O 0.884 1.369 1.050; O 1.344 -1.110 -0.029; O -1.258 -1.057 -1.038; O 0.194 1.269 -1.540; C -0.507 1.514 2.953; C -1.496 0.667 2.447; C 0.650 1.831 2.219; C -2.733 0.364 3.246; C 1.692 2.757 2.787; C 2.906 -2.266 -1.446; C 1.915 -3.348 0.623; C -3.309 -1.617 -2.142; C -2.172 -3.231 -0.548; C 0.543 3.140 -2.989; C 2.488 1.758 -2.130; C 1.682 -2.396 -0.546; C -2.470 -1.770 -0.877; C 1.105 2.326 -1.828; H -0.641 1.949 3.942; H -2.733 0.863 4.223; H -2.815 -0.725 3.391; H -3.621 0.678 2.675; H 2.660 2.234 2.817; H 1.815 3.621 2.115; H 1.434 3.111 3.793; H 3.182 -3.245 -1.869; H 3.762 -1.879 -0.869; H 2.703 -1.572 -2.274; H 1.017 -3.408 1.255; H 2.753 -2.989 1.241; H 2.154 -4.359 0.258; H -4.281 -2.122 -2.027; H -2.783 -2.059 -3.002; H -3.489 -0.553 -2.356; H -3.106 -3.791 -0.388; H -1.561 -3.303 0.364; H -1.620 -3.704 -1.377; H -0.460 3.518 -2.743; H 0.465 2.511 -3.889; H 1.196 3.997 -3.214; H 2.856 1.169 -1.277; H 3.205 2.569 -2.335; H 2.440 1.101 -3.014; H 0.826 -2.760 -1.149; H -3.010 -1.316 -0.020; H 1.174 2.971 -0.929"}}}, "doubts": ["Some of these results are doubtful; see the notes after them."], "notes_on_the_results": {"doubts": ["Free TiC14H28O5 (the monomer) has 1 mode under 15 cm⁻¹ in size. Unless it's only a group's turning, such a mode swings too far in the harmonic model, and each may overstate the pressure two to four times."]}, "run_times": ["r²SCAN single point on a molecule, to choose its spin, in VASP, 6 runs (96 atoms): 98 to 1,168 s each on 32 vCPUs (AMD EPYC, Intel Xeon).", "rev-vdW-DF2 relaxation of a molecule in VASP, 2 runs (96 atoms): 1,409 to 3,547 s each on 32 vCPUs (AMD EPYC, Intel Xeon).", "rev-vdW-DF2 relaxation of a crystal and its cell in VASP (96 atoms): 6,641 s on 16 vCPUs (AMD EPYC).", "rev-vdW-DF2 force constants of a crystal by finite differences in VASP, 5 runs (192 atoms): 4,596 to 11,233 s each on 16 vCPUs (AMD EPYC, Intel Xeon).", "phonons and free energies from the force constants, in Phonopy (96 atoms): 3 s on 4 vCPUs (AMD EPYC).", "single points on a crystal, up to r²SCAN+rVV10, in VASP (96 atoms): 539 s on 16 vCPUs (Intel Xeon).", "single points on a crystal, up to PBE0, in VASP (96 atoms): 4,964 s on 16 vCPUs (Intel Xeon).", "rev-vdW-DF2 single point on a molecule in its crystal's shape, in VASP (96 atoms): 334 s on 32 vCPUs (AMD EPYC).", "a search of a molecule's shapes, with the learned potential OrbMol-v2, 3 runs (48 to 96 atoms): 226 to 630 s each on 8 vCPUs (AMD EPYC, Intel Xeon).", "rev-vdW-DF2 force constants of a molecule by finite differences in VASP, 15 runs (96 atoms): 1,327 to 2,366 s each on 32 vCPUs (AMD EPYC, Intel Xeon).", "single points on a molecule, up to r²SCAN+rVV10, in VASP (96 atoms): 832 s on 32 vCPUs (Intel Xeon).", "single points on a molecule, up to PBE0, in VASP (96 atoms): 1,273 s on 32 vCPUs (Intel Xeon).", "r²SCAN single point on a molecule, to choose its spin, in VASP, 2 runs (48 atoms): 95 to 149 s each on 16 vCPUs (Intel Xeon).", "rev-vdW-DF2 relaxation of a molecule in VASP, 2 runs (48 atoms): 2,140 to 4,001 s each on 16 vCPUs (Intel Xeon).", "rev-vdW-DF2 force constants of a molecule by finite differences in VASP, 8 runs (48 atoms): 2,153 to 3,446 s each on 16 vCPUs (AMD EPYC, Intel Xeon).", "single points on a molecule, up to r²SCAN+rVV10, in VASP (48 atoms): 572 s on 16 vCPUs (Intel Xeon).", "single points on a molecule, up to PBE0, in VASP (48 atoms): 1,021 s on 16 vCPUs (AMD EPYC)."]}